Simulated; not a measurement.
{"formula": "LaPd4CuIn2", "space_group": "R-3m", "property": "core-level shift in X-ray photoemission", "of": {"line": "La 3d", "reference": "fcc lanthanum, in space group 225"}, "method": {"name": "r²SCAN without spin–orbit coupling, with a core electron lifted to the Fermi level on one atom in a supercell of 32 atoms, and the valence electrons relaxed (ΔSCF). Our own script subtracts the reference crystal's result", "program": "VASP 6.6.1", "known_error": "We have set no line of La against a measurement, and it may miss by more than other elements' did. In our tests on 43 lines of metals it missed the measured shifts by 0.3 eV on average, and Pd's and Pt's in intermetallics were about 0.6 too high."}, "notes": ["A real line of La is often split, since a hole can change the filling of the f shell or couple to it, and this gives only one energy for it. The shell needn't screen the hole here as it does in the reference, which can itself shift the line by 1 eV or more. In our tests, a second code's shift was 0.7 eV lower than VASP's for La in LaN, and 1.2 for Ce in CeO₂.", "A positive shift is a higher binding energy than the reference's. The initial-state part is from the level's depth in the ground state, and the screening part is positive where the hole is screened less well than in the reference. Satellites, vibrations and surfaces are left out.", "The level's depth is from the crystal's own cell, and the screening part from two runs of the supercell with the same settings, with the hole and without. There the hole's atom is a species of its own, and the others may have softer PAW files.", "The reference was calculated at its structure as relaxed in r²SCAN."], "structure": {"cell": {"a": 4.464, "c": 26.395}, "sites": [["La", "3a", 0, 0, 0], ["Pd", "6c", 0, 0, 0.1324], ["Pd", "6c", 0, 0, 0.4026], ["Cu", "3b", 0, 0, 0.5], ["In", "6c", 0, 0, 0.2359]], "relaxed_in": "r²SCAN", "starting_structure": "a calculated one from the Alexandria database"}, "values": {"binding_energy_shift_eV": 0.32, "initial_state_part_eV": 0.04, "screening_part_eV": 0.29, "counted_from": "the Fermi level", "reference_counted_from": "the Fermi level"}, "ground_state": {"method": "r²SCAN", "program": "our DFT code", "energy_above_hull_meV_per_atom": 74, "magnetic_order": "none"}, "notes_on_the_results": {"notes": ["Only the shift is given, since we have no measured line of the reference to set a scale."]}, "run_times": {"this_property": ["VASP, r²SCAN ground state with its core levels, 2 runs: 25 s (1 atom, 18×18×18 k-mesh) and 12 min (8 atoms, 722 k-points) on 16 vCPUs (AMD EPYC).", "VASP, r²SCAN ΔSCF core-level binding energy from a ground state and a core-hole run, 2 runs: 32 min (27 atoms, 3×3×3 k-mesh) and 71 min (32 atoms, 50 k-points) on 16 vCPUs (AMD EPYC).", "Together these used 31 vCPU-hours.", "Its runs, timed or not, include those on its reference."]}}